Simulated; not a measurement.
{"formula": "ScZr2C2", "space_group": "Immm", "property": "plasma frequency and Fermi velocity", "method": {"name": "r²SCAN", "program": "The DFT code and BoltzTraP2 26.3.1", "known_error": "In our tests on 28 metals, its plasma frequencies missed the measured ones by 13% in the median and were mostly too high, most of all in the magnets Fe and FeSn, at 1.7 and 2.6 times the measured."}, "notes": ["BoltzTraP2 interpolated the bands from 2800 irreducible k-points. The sums over the Fermi surface are at 300 K, without spin–orbit coupling. The plasma frequency is Drude's, unscreened. All electrons are taken to have one mean free path λ, which isn't calculated. Correlations that make electrons heavier are left out."], "values": {"plasma_frequency_eV": 3.3, "rms_fermi_velocity_1e5_m_per_s": 3.94, "resistivity_times_mean_free_path_1e-16_ohm_m2": 19.0, "lowest_plasma_frequency_eV": 3.08, "highest_plasma_frequency_eV": 3.51, "resistivity_times_mean_free_path_along_best_axis_1e-16_ohm_m2": 17.7, "resistivity_times_mean_free_path_along_worst_axis_1e-16_ohm_m2": 19.8}, "structure": {"cell": {"a": 3.367, "b": 4.698, "c": 9.919}, "sites": [["Sc", "2a", 0, 0, 0], ["Zr", "4i", 0, 0, 0.3211], ["C", "4j", 0.5, 0, 0.1705]], "relaxed_in": "r²SCAN", "starting_structure": "a calculated one from the Alexandria database"}, "ground_state": {"method": "r²SCAN", "program": "dft", "energy_above_hull_meV_per_atom": 58, "magnetic_order": "none"}, "notes_on_the_results": {"notes": ["The plasma frequency is 3.51 eV along c, 3.30 along a and 3.08 along b, with a root mean square of 3.30. On their own k-mesh, these sums have 0.42 states per eV and atom at the Fermi level.", "The resistivity times λ is 17.7 × 10⁻¹⁶ Ω m² along c, 19.6 along b and 19.8 along a, with a harmonic mean of 19.0."]}, "run_times": {"this_property": ["r²SCAN single point with band energies, 5 runs (5 atoms, 560 k-points): from 11 s (bands at 159 k-points) to 18 s (bands at 320 k-points) on 4 vCPUs (AMD EPYC), summing to 73 s.", "r²SCAN single point with band energies, 2 runs (5 atoms, 560 k-points): 10 s (bands at 1,173 k-points) and 16 s (bands at 2,800 k-points) on 16 vCPUs (AMD EPYC).", "BoltzTraP2, band interpolation and Boltzmann transport, 4 runs (5 atoms, 4 bands): from 4 s (159 irreducible k-points) to 40 s (2,800 irreducible k-points) on 4 vCPUs (Intel Xeon), summing to 56 s.", "Together these used 16 vCPU-minutes."]}}